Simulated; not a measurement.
{"formula": "Li4YOsO6", "space_group": "C2", "property": "orbital make-up of the electronic states", "method": {"name": "r²SCAN, with Löwdin's projections of the states", "program": "our DFT code", "known_error": "In our tests on 61 crystals, our DFT code and VASP agreed within 0.05 eV on a centre and 1 point on a share nine times in ten, but another choice of orbitals often changes a share by 10 to 60% of itself, and typically moves a centre by 0.1 eV, or by 0.3 for an early metal's d and 0.7 for a metal's p."}, "notes": ["Our DFT code projects the states on free atoms' orbitals, made orthogonal by Löwdin's method, and our own script averages over energy, so counts and shares are approximate.", "A shell's centre is the mean energy of the middle 80% of its filled states, over all its element's atoms, and its marks are the means around their 10% and 90% points. Its count includes its share of the bonds, so a formally empty shell has one too.", "What a shell has below the lowest energy that is counted, as in the 2s bands of N, O and F, is left out, so its count can be short.", "Energies are from the valence-band top, and states are counted down to −12 eV. A shell may have gaps between its marks, so its centre is a mean and needn't be a level. Weight in a distant band can pull a mark far out, and the centre too.", "The shares of the highest filled and the lowest empty state are means over any states that are degenerate with them. Those within 0.3 eV can differ, since a flatter band nearby can outweigh that state.", "The rest of the states lies in shells that aren't named, such as most elements' outer s, or in no orbital, as between the atoms. Most metals' empty p shells aren't projected on, so their neighbours' counts and shares take in part of that weight.", "The d shell of Y is wide enough to take in part of the neighbours' states, so its weight in the filled states can be too high.", "These states are calculated without spin–orbit coupling, which would split Os 5d.", "The remaining notes are on the crystal's structure and ground state.", "With spin–orbit coupling a gap in r²SCAN is usually too narrow, so it needn't be nearer the real one than the gap without.", "The magnetic orders were compared without spin–orbit coupling, which is strong on Os, and can change which is lowest.", "r²SCAN can choose the wrong magnetic order, or give one to a crystal that really has none."], "caution": "The crystal's structure or ground state is in some doubt; see the notes after the results.", "values": {"filled_shells": {"Y 4d": {"electrons_per_atom": 1.3, "centre_eV": -3.99, "lower_mark_eV": -5.9, "upper_mark_eV": -2.1}, "Os 5d": {"electrons_per_atom": 5.3, "centre_eV": -4.29, "lower_mark_eV": -6.2, "upper_mark_eV": -0.1}, "O 2p": {"electrons_per_atom": 5.1, "centre_eV": -3.3, "lower_mark_eV": -5.7, "upper_mark_eV": -1.6}}, "shares_within_0.3_eV_of_the_valence_band_top_percent": {"O 2p": 48, "Os 5d": 47, "Y 4d": 1, "the rest": 4}, "shares_within_0.3_eV_of_the_conduction_band_bottom_percent": {"Os 5d": 64, "O 2p": 31, "Y 4d": 2, "the rest": 3}, "shares_of_the_highest_filled_state_percent": {"O 2p": 53, "Os 5d": 44, "Y 4d": 1, "the rest": 3}, "shares_of_the_lowest_empty_state_percent": {"Os 5d": 64, "O 2p": 30, "Y 4d": 3, "the rest": 4}}, "structure": {"cell": {"a": 5.32, "b": 9.48, "c": 5.154, "beta": 107.57}, "sites": [["Li", "2a", 0, 0, 0], ["Li", "2a", 0, 0.2811, 0], ["Li", "2a", 0, 0.6781, 0], ["Li", "2b", 0, 0.8138, 0.5], ["Y", "2b", 0, 0.4793, 0.5], ["Os", "2b", 0, 0.1485, 0.5], ["O", "4c", 0.2128, 0.0003, 0.7351], ["O", "4c", 0.2353, 0.1508, 0.2658], ["O", "4c", 0.2238, 0.2972, 0.7356]], "relaxed_in": "r²SCAN", "starting_structure": "a calculated one from the Open Quantum Materials Database"}, "ground_state": {"method": "r²SCAN", "program": "our DFT code", "energy_above_hull_meV_per_atom": 35, "magnetic_order": "antiferromagnetic"}, "notes_on_the_results": {"notes": ["The remaining notes are on the crystal's structure and ground state.", "Without a U, the gap in r²SCAN of a compound with moments on an open d shell can be several times too narrow."]}, "run_times": {"this_property": ["Our DFT code, r²SCAN single point with density of states (24 atoms, 80 k-points, 704-point k-mesh for the density of states, spin-polarised): 1.7 min on 16 vCPUs (Intel Xeon)."]}}